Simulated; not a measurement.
{"property": "adsorption energy", "adsorbate": "AcOH", "adsorbate_name": "acetic acid", "adsorbate_formula": "C2H4O2", "surface": "bare monoclinic ZrO₂(001)", "series": ["Adsorption of AcOH on monoclinic ZrO₂(001), changing how the surface is ended"], "definition": "The energy of the slab with one adsorbate, less those of the relaxed clean slab and the free adsorbate, so that a negative one means binding. It has no zero-point, thermal or spin–orbit term.", "method": "Plane-wave PAW DFT, with a dipole correction and Gaussian smearing of 0.01 eV, extrapolated to none. r²SCAN+rVV10 relaxed the slabs at a cutoff of 570 eV with the Γ point. rev-vdW-DF2, RPBE-D3, HSE06-D3 and ωB97M-V are self-consistent single points on those structures, at 510 eV (570 for ωB97M-V). D3 is the dftd3 library's, with zero damping for RPBE and Becke–Johnson damping for HSE06. The free adsorbate is in a box, at Γ. The DFT code's cutoffs are the middle of a smooth edge, and its single points have its search for lower electronic states. The slab's runs have no spin, and that with the adsorbate was tested for a magnetic state.", "slab": "The slab was cut from the bulk crystal, with 4 trilayers, of which the lowest is held. Its back is bare and relaxed. Its cell has 64 O and 32 Zr, and one adsorbate on one side, which is 0.93 per nm².", "search": "The learned potential PET-MAD with D3 and another learned potential proposed poses from 240 starts and 48 further moves. DFT took a few steps in 10 trials, and went on to relax 5. The search was for the whole molecule, and didn't look for its reactions, whose products may lie much lower. Starts were put in contact, so a barrier may lie between the gas and a structure here.", "known_errors": "Against 25 measured energies of small molecules on bare MgO, TiO₂ and ZnO, r²SCAN+rVV10 passed our check. It missed them by 0.12 eV on average (20% of their mean), always binding too strongly, and changes between like cases by 0.08 eV (23%). The other methods' errors in the energies were 9% in rev-vdW-DF2, 17% in RPBE-D3, 24% in HSE06-D3 and 19% in ωB97M-V. In 76 adsorptions of molecules on silicon and, less often, its oxide and nitride, mostly weak ones, the mean differences from our values corrected to CCSD(T) were 8% (0.05 eV) for r²SCAN+rVV10, 10% for rev-vdW-DF2, 12% for ωB97M-V, 15% for RPBE-D3 and 17% for HSE06-D3. In 70 random cases, two searches that were at least as thorough as this one differed by over 0.05 eV in five (by up to 1.2 eV, or about 50%), and in a sixth only one of them found a minimum with the molecule whole. So a lower structure is missed in a few per cent or more. In 25 cases, 1.3 to 2 times the area moved the energy by 0.02 eV on average (1%), and 0.19 at most. In 27 cases on nine crystalline faces, a slab half as thick again moved it by 0.01 eV on average (1%) and 0.08 at most, but on rutile TiO₂(110) the thickness moved it by up to 0.3 eV (12%).", "notes": ["The energies here count from a higher, metastable form."], "adsorption_energy_eV": {"r²SCAN+rVV10": -2.75, "rev-vdW-DF2": -2.36, "RPBE-D3": -1.76, "HSE06-D3": -2.84, "ωB97M-V": -2.9}, "agreement": "The 5 functionals agree on the sign. They span 1.14 eV, or 41% of r²SCAN+rVV10's value.", "in_r²SCAN+rVV10": {"geometry": {"about": "A bond here is a distance within 0.4 Å of the sum of two covalent radii, or 0.3 Å with H.", "binding": "2 of its O are each bonded to 1 Zr of the surface; 1 of its C is bonded to 1 O of the surface. It donates 1 hydrogen bond. Within the slab 1 Zr–O bond opened and 1 Zr–O bond formed.", "bonds_to_the_surface": {"adsorbate O (which had bonds to 1 C) to surface Zr (which had bonds to 5 O)": {"ang": [2.0], "bond_index_ICOBI": [0.79]}, "adsorbate O (which had bonds to 1 C and 1 H) to surface Zr (which had bonds to 6 O)": {"ang": [2.3], "bond_index_ICOBI": [0.33]}, "adsorbate C (which had bonds to 1 C and 2 O) to surface O (which had bonds to 2 Zr)": {"ang": [1.4], "bond_index_ICOBI": [0.93]}}, "hydrogen_bonds_ang": [{"adsorbate O–H···O": 2.19}], "height_of_its_lowest_O_over_the_outermost_O_ang": 0.57, "its_most_changed_bonds_free_and_adsorbed_ang": {"C–O": [[1.203, 1.348], [1.356, 1.489]], "O–H": [[0.968, 0.977]], "C–C": [[1.496, 1.504]]}, "largest_move_in_the_slab_but_for_H_ang": {"O": 1.73}, "shortest_distance_to_its_periodic_images_ang": 8.0}, "parts_of_the_energy_eV": {"straining_the_slab": 1.43, "straining_the_adsorbate": 2.69, "joining_the_two_in_those_shapes": -6.87}, "rVV10's_term_within_the_whole_eV": -0.37, "bader_charges_e": {"net_on_the_adsorbate's_atoms": -0.11, "at_its_closest_bonds_before_and_after": {"adsorbate O (which had bonds to 1 C)": [-1.23, -1.29], "surface Zr (which had bonds to 5 O)": [2.61, 2.61], "adsorbate O (which had bonds to 1 C and 1 H)": [-1.15, -1.15], "surface Zr (which had bonds to 6 O)": [2.63, 2.67]}}, "dipole_of_the_free_adsorbate_debye": 1.77, "shift_of_the_vacuum_level_on_adsorption_eV": -0.24, "other_relaxed_structures": [{"binding": "1 of its O is bonded to 2 Zr of the surface; 1 of its O is bonded to 1 Zr of the surface; 1 of its C is bonded to 1 O of the surface. It donates 1 hydrogen bond.", "closest_bonds": ["adsorbate O (which had bonds to 1 C) to surface Zr (which had bonds to 6 O), 2.17 Å", "adsorbate O (which had bonds to 1 C) to surface Zr (which had bonds to 5 O), 2.21 Å"], "energy_from_the_same_zero_eV": -2.68}, {"binding": "1 of its O is bonded to 1 Zr of the surface. It donates 1 hydrogen bond. Within the slab 1 Zr–O bond opened and 1 Zr–O bond formed.", "closest_bonds": ["adsorbate O (which had bonds to 1 C) to surface Zr (which had bonds to 5 O), 2.17 Å"], "energy_from_the_same_zero_eV": -2.15}, {"binding": "It is split into C2H3O2 (bonded to the surface's Zr) and H (bonded to the surface's O). Within the adsorbate 1 O–H bond opened.", "energy_from_the_same_zero_eV": -2.45}], "structure": {"about": "In Å, from the slab's nearest atom, with z along the outward normal.", "cell_ang": [[10.255, 0.0, 0.0], [0.0, 10.464, 0.0], [0.0, 0.0, 31.0]], "adsorbate": ["C -0.70 0.15 2.30", "C -1.10 -0.07 0.87", "O -2.15 0.68 0.48", "O -1.49 -1.49 0.66", "H -1.56 0.01 2.95", "H -0.34 1.18 2.40", "H 0.10 -0.54 2.58", "H -2.47 -1.56 0.64"], "nearest_atoms_of_the_slab": ["O 0.00 0.00 0.00", "Zr -3.42 1.47 -0.85", "O -4.31 -2.54 -0.03", "Zr -0.15 -1.77 -1.18", "O -1.83 -2.80 -1.76", "O -2.04 2.62 -1.68", "Zr -3.22 -3.95 -0.95", "O 0.91 -3.07 -0.09", "O 0.64 2.72 -0.01", "O -4.09 -0.16 -1.93", "O -4.64 2.66 0.07", "Zr 1.70 1.20 -0.86", "O -1.31 -0.54 -2.81", "Zr -5.64 -1.33 -1.12", "O -1.80 -5.24 -0.22", "O 1.21 -0.42 -2.20", "Zr -0.58 3.89 -1.07"]}}, "orbital_levels_from_the_vacuum_eV": {"about": "A thin slab's edges differ from a thick crystal's, and may be those of either face. An empty level within 1.2 eV of the vacuum is left out.", "r²SCAN+rVV10": {"clean_slab_over_the_whole_zone": {"highest_filled": -7.34, "lowest_empty": -3.36}, "free_adsorbate": {"highest_filled": -6.82}, "with_the_adsorbate_on_the_mesh": {"highest_filled": -7.11, "lowest_empty": -3.12, "shares_of_those_on_the_adsorbate": [0.0, 0.0]}}, "HSE06": {"clean_slab_over_the_whole_zone": {"highest_filled": -8.05, "lowest_empty": -2.99}, "free_adsorbate": {"highest_filled": -7.8}, "with_the_adsorbate_on_the_mesh": {"highest_filled": -7.85, "lowest_empty": -2.77, "shares_of_those_on_the_adsorbate": [0.0, 0.0]}}}, "runs_below": "They are those on the slab with its adsorbate, and any that ran out of memory. The references' had like inputs, and are left out with their warnings. The first steps were stopped after six on purpose, which the DFT code can call a failure.", "run_times": ["relaxations with a learned potential, and not DFT (104 atoms): 44 s on one shared H100.", "search for poses with the learned potential PET-MAD-S 1.6.0 and D3 (104 atoms): 759 s on 16 vCPUs (Intel Xeon).", "r²SCAN+rVV10 first steps from several poses in the DFT code, 3 runs (104 atoms): 261 to 604 s each on 8 vCPUs (AMD EPYC, Intel Xeon).", "r²SCAN+rVV10 relaxation, 4 runs (104 atoms): 61 to 236 s each on 8 vCPUs (AMD EPYC, Intel Xeon).", "r²SCAN+rVV10 single point, 4 runs (104 atoms): 169 to 461 s each on 8 vCPUs (AMD EPYC, Intel Xeon).", "rev-vdW-DF2 and RPBE single points (104 atoms): 40 s on 8 vCPUs (AMD EPYC).", "HSE06 single point (104 atoms): 499 s on 8 vCPUs (Intel Xeon).", "ωB97M-V single point (104 atoms): 1,425 s on 8 vCPUs (AMD EPYC)."]}